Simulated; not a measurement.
{"formula": "GaAsO3", "space_group": "Pcca", "property": "relaxed structure and formation energy", "method": {"name": "r²SCAN", "program": "dft", "known_error": "On oxides and halides in our tests, it missed measured formation enthalpies by 0.07 eV per atom and volumes by 1% on average. Its competing phases and elements may have used any of our builds. Put on one zero, their energies agreed within 0.13 meV per atom in nine of ten, but about one magnetic run in fifty ended in another state."}, "notes": ["A learned potential took the relaxation's first steps, and DFT finished it. No distortion of lower symmetry was looked for, except any that an order of spins or orbitals brings, so the crystal may be unstable against one.", "The hull is built from a list of measured and predicted phases of these elements, in the same method. Most of those were relaxed by a learned potential and then loosely by DFT, which in a few left the potential's cell as it was.", "A label such as O1 counts that element's sites, in the structure's order.", "The formation energy is relative to α-Ga, black As (not its usual form) and O₂ molecules.", "Our list of phases has no other structure of this formula, so none was compared.", "The gap in r²SCAN is typically 20 to 30% too narrow, by our tests."], "values": {"formation_energy_eV_per_atom": -1.548, "energy_above_hull_meV_per_atom": 128, "cohesive_energy_eV_per_atom": 4.39, "band_gap_eV": 2.37, "gap_is_direct": true, "least_direct_gap_eV": 2.37, "density_g_per_cm3": 5.06, "volume_Å3_per_atom": 12.65, "magnetic_order": "none", "dimensions_of_bonding": 3, "is_polar": false, "nearest_neighbours_Å": {"Ga–O": 1.8, "As–O": 1.83}, "neighbours": {"Ga": "4 O (2 at 1.80 and 2 at 1.90 Å) [GaO₄ tetrahedron, angles 106 to 113°]", "As": "4 O (2 at 1.83 and 2 at 2.13 Å, the nearest two 96° apart)", "O1": "2 Ga at 1.80 Å (133° apart)", "O2": "2 As at 1.83 and 2.13 Å and 1 Ga at 1.90 Å"}, "shortest_distances_of_other_pairs_Å": {"Ga–Ga": 3.31}, "lowest_mixture_of_other_formulas": [{"formula": "As2O3", "space_group": "P2_1/c", "share_of_atoms": 0.5, "formation_energy_eV_per_atom": -1.265, "structure_is_from": "the Materials Project"}, {"formula": "Ga2O3", "space_group": "C2/m", "share_of_atoms": 0.5, "formation_energy_eV_per_atom": -2.087, "structure_is_from": "the Materials Project"}], "energy_above_that_mixture_meV_per_atom": 128}, "structure": {"cell": {"a": 5.232, "b": 4.862, "c": 9.943}, "sites": [["Ga", "4d", 0.25, 0, 0.1479], ["As", "4e", 0.25, 0.5, 0.4184], ["O", "4c", 0, 0.1463, 0.25], ["O", "8f", 0.0933, 0.2779, 0.5422]], "relaxed_in": "r²SCAN", "before_relaxation": {"source": "a guess, made by putting other elements into another crystal's structure, and relaxing or resizing it with learned potentials", "space_group": "Pcca", "cell": {"a": 5.253, "b": 4.856, "c": 9.993}, "sites": [["Ga", "4d", 0.25, 0, 0.1485], ["As", "4e", 0.25, 0.5, 0.419], ["O", "4c", 0, 0.1468, 0.25], ["O", "8f", 0.0935, 0.2775, 0.5422]]}}, "notes_on_the_results": {"notes": ["Through its 4 O, Ga shares corners with 2 Ga (Ga–O–Ga 133°) and 4 As. Through its 4 O, As shares edges with 2 As, and corners with 4 Ga.", "The relaxed crystal is itself among the listed phases, one built by analogy with a form of BiGaO₃.", "No moments survive from a start with parallel spins.", "The band gap is direct, at the zone-boundary point k = (0, 0.5, 0). Here k is in the reciprocal axes of the conventional cell."]}, "run_times": {"relaxation_and_ground_state": ["The learned potential PET-MAD, first guess at the structure, which DFT may not use (20 atoms): 20 s on 4 vCPUs (AMD EPYC).", "r²SCAN single point, 2 runs (20 atoms): 15 s (48 k-points, spin-polarised) and 20 s (168 k-points) on 4 vCPUs (AMD EPYC).", "r²SCAN relaxation (20 atoms, 48 k-points, 7 steps): 10 s on 16 vCPUs (AMD EPYC).", "r²SCAN single point with band energies (20 atoms, 48 k-points, bands at 71 k-points): 8 s on 16 vCPUs (AMD EPYC).", "r²SCAN single point with band energies (20 atoms, 48 k-points, bands at 4 k-points): 10 s on 4 vCPUs (AMD EPYC).", "Together these used 9.1 vCPU-minutes."]}}